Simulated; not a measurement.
{"formula": "Zn4V2O9", "space_group": "P2_1", "property": "point defect", "of": {"defect": "Zn vacancy", "site": ["Zn", "2a", 0.2607, 0.3816, 0.7376]}, "method": {"name": "HSE06 supercell at one k-point, with the atoms held where r²SCAN left them after a search in PBEsol, and corrected for its size", "program": "VASP 6.6.1, with our DFT code for the band gap and the permittivities, and pydefect 0.10.1 for the correction", "known_error": "This sort of defect wasn't checked systematically, but donors' levels deeper than 0.1 eV were 0.3 eV from measured ones on average, and anion vacancies' 0.5 eV."}, "notes": ["At a charge of 0 or above, the vacancy's holes can bond the anions around it in many ways. So further starting structures brought those anions together, or moved one towards the empty site. The most promising new structures, if any, were also relaxed in r²SCAN, and count where it finds them clearly lower. A still lower one isn't ruled out.", "Only the nearest neighbours are listed, so longer bonds may be left out.", "The remaining notes are on the crystal's structure and ground state.", "In our tests on thirteen oxides of pentavalent V, the gap in r²SCAN was from 13% narrower than the measured one to 30% wider, and more often wider."], "caution": "Some of these results are doubtful; see the notes after them.", "values": {"host_band_gap_eV": 3.99, "stable_charges": [2, 0, -2], "further_charges_may_be_stable": true, "transition_levels": [{"charges": "+2/0", "above_valence_band_eV": 0.79, "below_conduction_band_eV": 3.21}, {"charges": "0/-2", "above_valence_band_eV": 1.17, "below_conduction_band_eV": 2.83}]}, "structure": {"cell": {"a": 9.668, "b": 8.135, "c": 10.326, "beta": 117.27}, "sites": [["Zn", "2a", 0.0635, 0, 0.2366], ["Zn", "2a", 0.0664, 0.3882, 0.2273], ["Zn", "2a", 0.1936, 0.7517, 0.0823], ["Zn", "2a", 0.2518, 0.0068, 0.7402], ["Zn", "2a", 0.2607, 0.3816, 0.7376], ["Zn", "2a", 0.285, 0.7031, 0.3885], ["Zn", "2a", 0.3976, 0.4536, 0.2069], ["Zn", "2a", 0.4403, 0.0301, 0.2824], ["V", "2a", 0.0425, 0.7037, 0.5565], ["V", "2a", 0.144, 0.1748, 0.0035], ["V", "2a", 0.3598, 0.1894, 0.5202], ["V", "2a", 0.4678, 0.6776, 0.9696], ["O", "2a", 0.0115, 0.1824, 0.0794], ["O", "2a", 0.0581, 0.878, 0.6616], ["O", "2a", 0.0796, 0.5307, 0.6683], ["O", "2a", 0.0716, 0.3144, 0.8707], ["O", "2a", 0.131, 0.1964, 0.6013], ["O", "2a", 0.1377, 0.9768, 0.9455], ["O", "2a", 0.1848, 0.718, 0.5096], ["O", "2a", 0.1863, 0.1892, 0.3658], ["O", "2a", 0.2214, 0.5411, 0.2342], ["O", "2a", 0.2591, 0.8911, 0.2555], ["O", "2a", 0.3205, 0.2277, 0.1486], ["O", "2a", 0.3456, 0.195, 0.8852], ["O", "2a", 0.3461, 0.6294, 0.0454], ["O", "2a", 0.3825, 0.3713, 0.6076], ["O", "2a", 0.3972, 0.0253, 0.6404], ["O", "2a", 0.4154, 0.8555, 0.878], ["O", "2a", 0.4482, 0.5263, 0.8454], ["O", "2a", 0.4987, 0.1765, 0.4597]], "relaxed_in": "r²SCAN", "starting_structure": "a measured one from the Crystallography Open Database"}, "ground_state": {"method": "r²SCAN", "program": "our DFT code", "energy_above_hull_meV_per_atom": 8, "magnetic_order": "none"}, "notes_on_the_results": {"notes": ["Charges from +2 to −2 were calculated, in a supercell of 120 atoms whose images lie 10.4 Å apart. There, at one mean-value k-point, away from Γ, VASP relaxed 47 defect structures with PBEsol, and then, with r²SCAN, the best at each charge that the defect held. A relaxation stops, often at its first step in the second functional, once it is predicted to gain under 4 meV more in the first or 8 meV in the second, and that gain is counted. One that runs out of steps may have up to 50 meV left. The size correction (after Kumagai and Oba) uses a static permittivity of 10.6 to 14.1 by axis. Of three sites it is on the one that is lowest at a charge of −2, by 0.15 and 0.44 eV in PBEsol. Its other charges were started only there, and on another site its levels may differ. Of the eight sites that Zn has, only three were calculated.", "VASP then ran HSE06 on five of the defect's structures and on the perfect cell, with the atoms held. Those are the states that were stable in r²SCAN or might become so, and the hybrid hasn't tested any other charge. The valence-band top is the perfect cell's highest level, moved by r²SCAN's step from its k-point to the true top, and the gap of 4.0 eV is HSE06's by our DFT code.", "A hybrid can put a charge's structures and spins in another order than r²SCAN does, and tends to favour bonds between anions. So any other one that r²SCAN had relaxed was to be repeated too, if by r²SCAN's differences of energy it would come within 0.2 eV of being stable in HSE06, or within 0.8 eV where it has more such bonds than r²SCAN's choice. That added one run, at a charge of +2. For the charge of +2, a state with one more such bond and no unpaired electron lies 0.11 eV below the first one that HSE06 ran, and takes its place. r²SCAN had put it 0.19 eV above its own choice.", "As the Fermi level rises through the gap, the defect's charge seems to go from +2 to 0, then −2. (+2/0) lies 0.79 eV above the valence-band top and 3.21 eV below the conduction-band bottom. It takes more than one electron at once (negative U), and there the charge +1 lies 0.17 eV higher. (0/−2) lies 1.17 eV above the valence-band top and 2.83 eV below the conduction-band bottom. It takes more than one electron at once (negative U), and there the charge −1 lies 0.34 eV higher.", "Counting from the valence-band top, the study from r²SCAN's energies, in the same gap, has (+2/0) at 0.73 eV; (0/−2) at 1.07 eV.", "At a charge of −2, its 5 nearest O (at first 1.98 to 2.16 Å away) move by 0.1 to 0.3 Å outwards. At a charge of 0, one O atom nearby moves 1.1 Å, and then has 1 O at 1.44 Å, while one other O atom moves 0.7 Å. At a charge of +2, one O atom nearby moves 2.1 Å, into the empty site, and then has 2 O at 1.42 to 1.49 Å, while one other O atom moves 1.8 Å towards the site.", "At a charge of +2, HSE06 leaves a force of 1.4 eV/Å, net of any in the perfect cell, on an atom, so that state might gain up to some tenths of an eV by relaxing.", "The study in r²SCAN has these doubts, which the hybrid hasn't tested. With the Fermi level at the valence-band top, V on Zn's site and a distant vacancy of V together cost 2.6 eV less, so there this vacancy may turn into such a pair. A separate search, for the crystal's neutral vacancies, which our DFT code relaxed from a learned potential's guesses, found this defect lower, with a formation energy at the valence-band top of 3.45 eV at a charge of 0, though perhaps on another site. So a stable charge or a level may be missing or wrong here.", "In the study in r²SCAN, the last hole at a charge of +2 is bound hardly more deeply, if at all, than one that traps itself in the perfect crystal, which gains 0.64 eV with its self-interaction avoided. So it may belong or pass to the host, and that charge may not be stable. In such a compound of V, HSE06's gap may be too wide as well as too narrow, and the levels' depths err with it."]}, "run_times": {"this_property": ["Our DFT code, r²SCAN single point (60 atoms, 16 k-points): 45 s on 4 vCPUs (Intel Xeon 6975P-C).", "Our DFT code, HSE06 single point with band energies (60 atoms, 20 k-points, bands at 2 k-points): 34 min on 32 vCPUs (AMD EPYC).", "Our DFT code, r²SCAN single point with band energies (60 atoms, 30 k-points, bands at 4 k-points): 80 s on 4 vCPUs (AMD EPYC 9R45).", "Our DFT code, r²SCAN DFPT Γ-point phonons, permittivity and Born charges with their ground state (60 atoms, 24 k-points, further k-points of its own for the field's response): 14 min on 16 vCPUs (AMD EPYC).", "pydefect, finite-size charge corrections, 48 runs: 2 to 13 s each on 4 vCPUs, summing to 2.6 min.", "Its runs, timed or not, include those on the perfect crystal, and the semilocal search for the defect's structures."]}}